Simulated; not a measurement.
{"formula": "AlF3", "space_group": "Cmcm", "property": "point defect", "of": {"defect": "interstitial Li"}, "method": {"name": "HSE06 supercell at one k-point, with the atoms held where r²SCAN left them after a search in PBEsol, and corrected for its size", "program": "VASP 6.6.1, with our DFT code for the band gap and the permittivities, and pydefect 0.10.1 for the correction", "known_error": "This sort of defect wasn't checked systematically, but donors' levels deeper than 0.1 eV were 0.3 eV from measured ones on average, and anion vacancies' 0.5 eV."}, "notes": ["Charges from +1 to −1 were calculated, in a supercell of 72 atoms whose images lie 9.9 Å apart. There, at one mean-value k-point, away from Γ, VASP relaxed nine defect structures with PBEsol, and then, with r²SCAN, the best at each charge that the defect held. A relaxation stops, often at its first step in the second functional, once it is predicted to gain under 4 meV more in the first or 8 meV in the second, and that gain is counted. One that runs out of steps may have up to 50 meV left. The size correction (after Kumagai and Oba) uses a static permittivity of 4.1 to 4.3 by axis.", "Only its likeliest places were calculated, so a lower one may have been missed. Only the nearest neighbours are listed, so longer bonds may be left out.", "The remaining notes are on the crystal's structure and ground state.", "A real form can lie above another if it is made at high pressure or temperature. DFT can also misrank two forms, as r²SCAN puts rutile above anatase, and hcp Co above bcc.", "The gap of a halide in r²SCAN is typically 25 to 35% too narrow, by our tests."], "caution": "Some of these results are doubtful; see the notes after them.", "values": {"host_band_gap_eV": 10.26, "stable_charges": [1, 0], "transition_levels": [{"charges": "+1/0", "above_valence_band_eV": 9.46, "below_conduction_band_eV": 0.79}]}, "structure": {"cell": {"a": 6.927, "b": 11.936, "c": 7.083}, "sites": [["Al", "4a", 0, 0, 0], ["Al", "8d", 0.25, 0.25, 0], ["F", "4c", 0, 0.0274, 0.25], ["F", "8f", 0, 0.2861, 0.0355], ["F", "8g", 0.2223, 0.7269, 0.25], ["F", "16h", 0.1841, 0.1051, 0.5313]], "relaxed_in": "r²SCAN", "starting_structure": "a measured one from the Crystallography Open Database"}, "ground_state": {"method": "r²SCAN", "program": "our DFT code", "energy_above_hull_meV_per_atom": 8, "magnetic_order": "none"}, "notes_on_the_results": {"notes": ["VASP then ran HSE06 on two of the defect's structures and on the perfect cell, with the atoms held. Those are the states that were stable in r²SCAN or might become so, and the hybrid hasn't tested any other charge. The valence-band top is the perfect cell's highest level, moved by r²SCAN's step from its k-point to the true top, and the gap of 10.3 eV is HSE06's by our DFT code.", "As the Fermi level rises through the gap, the defect's charge goes from +1 to 0. (+1/0) lies 9.46 eV above the valence-band top and 0.79 eV below the conduction-band bottom. No negative state was found to be stable in the gap.", "Counting from the valence-band top, the study from r²SCAN's energies, in the same gap, has (+1/0) at 9.36 eV.", "At a charge of +1, it has 5 F at 2.04 to 2.46 Å. At a charge of 0, with one unpaired electron and 40% of the atoms' spin on one Li, it has 3 F at 1.99 to 2.37 Å.", "HSE06 often makes so wide a gap too narrow, by a few tenths of an eV or, in the widest, by over 2 eV, so levels may lie further from one edge or both than is given, and one just inside the true gap may be missed.", "The remaining notes are on the crystal's structure and ground state.", "The crystal lies 8 meV per atom above another structure of this formula, a measured one (COD 1000467) in space group R-3c."]}, "run_times": {"this_property": ["Our DFT code, r²SCAN single point (24 atoms, 36 k-points): 9 s on 4 vCPUs (AMD EPYC).", "Our DFT code, HSE06 single point with band energies (24 atoms, 3×3×3 k-mesh, bands at 1 k-point): 30 s on 16 vCPUs (AMD EPYC).", "Our DFT code, r²SCAN single point with band energies (24 atoms, 84 k-points, bands at 4 k-points): 16 s on 4 vCPUs (AMD EPYC).", "Our DFT code, r²SCAN DFPT Γ-point phonons, permittivity and Born charges with their ground state (24 atoms, 36 k-points, further k-points of its own for the field's response): 34 s on 16 vCPUs (AMD EPYC).", "pydefect, finite-size charge corrections, 10 runs: 2 to 3 s each on 4 vCPUs (AMD EPYC), summing to 24 s.", "Its runs, timed or not, include those on the perfect crystal, and the semilocal search for the defect's structures."]}}